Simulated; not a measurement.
{"formula": "SrMgAg5", "space_group": "I-4m2", "property": "relaxed structure and formation energy", "method": {"name": "r²SCAN", "program": "dft", "known_error": "On alloys and other crystals with few anions or none in our tests, it missed measured formation enthalpies by 0.05 eV per atom and volumes by 1.5% on average. Its competing phases and elements may have used any of our builds. Put on one zero, their energies agreed within 0.13 meV per atom in nine of ten, but about one magnetic run in fifty ended in another state."}, "notes": ["A learned potential took the relaxation's first steps, and DFT finished it. No distortion of lower symmetry was looked for, except any that an order of spins or orbitals brings, so the crystal may be unstable against one.", "The hull is built from a list of measured and predicted phases of these elements, in the same method. Most of those were relaxed by a learned potential and then loosely by DFT, which in a few left the potential's cell as it was.", "In our tests the cohesive energies of 22 transition metals missed by 0.4 eV per atom on average, and a compound carries its elements' errors in proportion.", "The states at the Fermi level are averaged over about 0.1 eV.", "A label such as Ag1 counts that element's sites, in the structure's order.", "The formation energy is relative to fcc Sr (ferromagnetic in r²SCAN, unlike the real metal; the moments lower that metal by about 8 meV per Sr atom), hcp Mg and fcc Ag.", "Our list of phases has no other structure of this formula, so none was compared."], "values": {"formation_energy_eV_per_atom": -0.198, "energy_above_hull_meV_per_atom": 7, "cohesive_energy_eV_per_atom": 2.75, "band_gap_eV": 0.0, "states_at_fermi_level_per_eV_per_atom": 0.34, "unenhanced_sommerfeld_coefficient_mJ_per_K2_per_mol_of_atoms": 0.8, "density_g_per_cm3": 7.47, "volume_Å3_per_atom": 20.68, "magnetic_order": "none", "dimensions_of_bonding": 3, "is_polar": false, "nearest_neighbours_Å": {"Mg–Ag": 2.74, "Ag–Ag": 2.81, "Sr–Ag": 3.15}, "neighbours": {"Sr": "12 Ag (4 at 3.15 and 8 at 3.39 Å)", "Mg": "10 Ag (2 at 2.74 and 8 at 2.97 Å)", "Ag1": "2 Mg at 2.74 Å and 8 Ag at 2.97 Å", "Ag2": "6 Ag (2 at 2.81, 2 at 2.97 and 2 at 2.98 Å), 2 Mg at 2.97 Å and 3 Sr (1 at 3.15 and 2 at 3.39 Å)"}, "shortest_distances_of_other_pairs_Å": {"Sr–Mg": 3.88}, "lowest_mixture_of_other_formulas": [{"formula": "SrAg5", "space_group": "P6/mmm", "share_of_atoms": 0.571, "formation_energy_eV_per_atom": -0.181, "structure_is_from": "the Materials Project"}, {"formula": "MgAg", "space_group": "Pm-3m", "share_of_atoms": 0.286, "formation_energy_eV_per_atom": -0.211, "structure_is_from": "the Materials Project"}, {"formula": "SrAg2", "space_group": "Imma", "share_of_atoms": 0.143, "formation_energy_eV_per_atom": -0.287, "structure_is_from": "the Materials Project"}], "energy_above_that_mixture_meV_per_atom": 7}, "structure": {"cell": {"a": 7.264, "c": 5.486}, "sites": [["Sr", "2a", 0, 0, 0], ["Mg", "2c", 0, 0.5, 0.25], ["Ag", "2d", 0, 0.5, 0.75], ["Ag", "8g", 0.3063, 0.3063, 0]], "relaxed_in": "r²SCAN", "before_relaxation": {"source": "a calculated one, made by putting other elements into a structure from the Materials Project or the Crystallography Open Database and relaxing it with the learned potential PET-OMat", "space_group": "I-4m2", "cell": {"a": 7.353, "c": 5.531}, "sites": [["Sr", "2a", 0, 0, 0], ["Mg", "2c", 0, 0.5, 0.25], ["Ag", "2d", 0, 0.5, 0.75], ["Ag", "8g", 0.3062, 0.3062, 0]]}}, "notes_on_the_results": {"notes": ["No lower state came from starting with parallel spins."]}, "run_times": {"relaxation_and_ground_state": ["The learned potential PET-MAD, first guess at the structure, which DFT may not use (7 atoms): 14 s on 4 vCPUs (Intel Xeon).", "r²SCAN single point, 5 runs (7 atoms): from 7 s (256 k-points, light settings) to 17 s (9×9×9 k-mesh) on 4 vCPUs (Intel Xeon), summing to 65 s.", "r²SCAN relaxation, 2 runs (7 atoms, 4 steps): 15 s (256 k-points) and 30 s (9×9×9 k-mesh) on 4 vCPUs (Intel Xeon).", "r²SCAN single point with band energies (7 atoms, 7×7×7 k-mesh, bands at 150 k-points): 33 s on 4 vCPUs (Intel Xeon).", "Together these used 10 vCPU-minutes."]}}